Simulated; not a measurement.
{"formula": "LaMg2SnGe", "space_group": "I4mm", "property": "Bader charges", "method": {"name": "r²SCAN, with Bader's analysis of the density", "program": "our DFT code", "known_error": "In our tests on over 100 crystals, our DFT code's and VASP's mean charges of an element differed by 0.01 e in the median, and by about 0.3 e at most, in perchlorates, where our DFT code's match a calculation with all the electrons."}, "notes": ["A Bader charge is not an oxidation state: in a salt it's usually smaller, and in an alloy it also counts how the atoms share the space.", "Our own script averages the atoms' charges, and gives any maximum of the density on a bond between two like atoms of a non-metal or metalloid to those atoms.", "Electrons between the atoms, as in an electride, count as an atom's unless the density has a maximum there.", "The values leave out spin–orbit coupling."], "structure": {"cell": {"a": 4.479, "c": 12.239}, "sites": [["La", "2a", 0, 0, 0], ["Mg", "4b", 0, 0.5, 0.24], ["Sn", "2a", 0, 0, 0.3884], ["Ge", "2a", 0, 0, 0.611]], "relaxed_in": "r²SCAN", "starting_structure": "a calculated one from the Open Quantum Materials Database"}, "values": {"mean_charges_e": {"La": 1.43, "Mg": 1.48, "Sn": -2.11, "Ge": -2.28}, "mean_basin_volumes_Å3": {"La": 25.9, "Mg": 7.4, "Sn": 43.2, "Ge": 38.8}}, "ground_state": {"method": "r²SCAN", "program": "our DFT code", "energy_above_hull_meV_per_atom": 44, "magnetic_order": "none"}, "run_times": {"this_property": ["Our DFT code, r²SCAN single point with Bader charges (5 atoms, 800 k-points): 17 s on 4 vCPUs (AMD EPYC)."]}}